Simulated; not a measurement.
{"material": "amorphous Si₁O₁.₇₁N₀.₁₉ on 4H-SiC", "family": "amorphous insulators on GaN and silicon carbide", "design": {"channel": "4H-SiC", "host": "Si", "guest": "Si", "share": 0.5, "nitrogen": 0.1}, "what": "one cell of amorphous Si₁O₁.₇₁N₀.₁₉", "formula": "N8O70Si41", "method": "Quenched from the melt with the learned potential PET-MAD, which also gave the vibrations, and relaxed with its cell in r²SCAN (our DFT code). The gap with vibrations is from one snapshot, so its difference from the gap at rest is noisy. A gap is at Γ. It passes over one filled level for every 20 anions, and up to as many empty ones that are spread over fewer than ten atoms. The optical permittivity is from r²SCAN in VASP.", "check_against_measurements": {"summary": "Barriers for holes were compared with 18 photoemission values from three groups, mostly of simple oxides on GaN. A change of insulator within one group's values was 0.63 eV off, against 1.03 eV for predicting no change, but among the metal oxides alone it was hardly better than predicting no change. Barriers for electrons failed the same check (1.6 eV off, no better than no change), and oxynitrides, the interface's own dipole and the other properties are unchecked.", "properties": {"barrier for holes": {"bar": "missed, with an error in a change of 0.63 eV, where 0.5 was allowed and predicting no change gives 1.03", "least_change_taken_as_resolved": "0.65 eV"}}, "failed": {"barrier for electrons": "an error in a change of 1.63 eV, against a bar of 0.50 and 1.60 for predicting no change"}}, "known_limit": "Against 12 measured cases on GaN and SiC, ten of this method's conduction edges were within about 0.8 eV, as often high as low. MgO's was about 3 eV too low, and that of an oxide of Al and Ti 1.5 eV too high. So a change in the barrier for electrons between insulators was no better than predicting none.", "caveats": ["By our own rule, a cell is partly crystallised if its cations' strongest Bragg peak is over half a perfect crystal's. Glassy ones have 0.15 to 0.4 of it, and some lie between.", "The hybrid's gaps of these glasses can miss those of real films by about 2 eV either way. Silica's is 9.9 eV against a measured 8.9 (Afanas'ev and Stesmans, 2000), and MgO's barriers on GaN are 2.3 eV for holes and 0.1 for electrons, against a measured 1.2 and 2.8 (Supardan and colleagues, 2019)."], "quench_ps": 14.1, "partly_crystallised": false, "density_g_cm3": 2.474, "optical_permittivity_zz": 2.374, "gap_ev": {"r2scan": 5.24, "hse06": 6.296, "dielectric_dependent_pbe0": 8.755, "dielectric_dependent_pbe0_with_vibrations": 8.511}, "cations": {"Si": {"anions_around": 4.024, "median_bond_angstrom": 1.626}}, "largest_force_left_ev_angstrom": 0.038, "structure_from_learned_potential": {"lattice_angstrom": [[11.718, 0.0, 0.0], [0.0, 11.718, 0.0], [0.0, 0.0, 11.718]], "sites_fractional": [["O", 0.3352, 0.9309, 0.2092], ["O", 0.1448, 0.6, 0.2463], ["O", 0.3419, 0.5221, 0.151], ["O", 0.6884, 0.1954, 0.9901], ["Si", 0.5779, 0.1454, 0.5322], ["O", 0.4098, 0.3339, 0.8457], ["Si", 0.3407, 0.3146, 0.7281], ["O", 0.4714, 0.197, 0.4539], ["Si", 0.4641, 0.4927, 0.0913], ["N", 0.291, 0.948, 0.4615], ["O", 0.5253, 0.0955, 0.646], ["O", 0.9658, 0.7747, 0.0143], ["Si", 0.638, 0.7633, 0.7581], ["O", 0.1042, 0.8133, 0.8307], ["Si", 0.7232, 0.9438, 0.1278], ["O", 0.6294, 0.0614, 0.8154], ["Si", 0.703, 0.4432, 0.7504], ["Si", 0.8693, 0.718, 0.0996], ["Si", 0.1824, 0.1161, 0.805], ["Si", 0.1857, 0.0483, 0.4433], ["O", 0.2966, 0.2419, 0.0205], ["O", 0.8445, 0.3334, 0.4594], ["Si", 0.0223, 0.0712, 0.6126], ["Si", 0.0347, 0.2603, 0.214], ["O", 0.9305, 0.6652, 0.2144], ["Si", 0.6064, 0.0934, 0.9454], ["Si", 0.9119, 0.0558, 0.2212], ["O", 0.8216, 0.0421, 0.1181], ["Si", 0.0303, 0.6445, 0.3101], ["O", 0.1284, 0.5649, 0.8075], ["O", 0.4803, 0.1494, 0.9628], ["Si", 0.4207, 0.271, 0.9698], ["O", 0.47, 0.8097, 0.0537], ["O", 0.9782, 0.5083, 0.9653], ["O", 0.4841, 0.0078, 0.3455], ["O", 0.4263, 0.9193, 0.6524], ["Si", 0.5348, 0.9793, 0.7309], ["Si", 0.4789, 0.5722, 0.8254], ["N", 0.1273, 0.1461, 0.541], ["O", 0.9043, 0.744, 0.8026], ["O", 0.546, 0.6067, 0.4061], ["O", 0.8633, 0.9094, 0.4457], ["Si", 0.8424, 0.5112, 0.9537], ["Si", 0.155, 0.881, 0.7225], ["N", 0.6233, 0.9746, 0.0294], ["O", 0.9421, 0.5861, 0.6303], ["O", 0.0209, 0.1273, 0.1745], ["N", 0.0518, 0.2736, 0.358], ["O", 0.147, 0.3722, 0.9151], ["O", 0.4203, 0.3299, 0.6165], ["O", 0.4767, 0.9254, 0.8562], ["Si", 0.398, 0.3121, 0.4787], ["O", 0.2741, 0.7376, 0.1283], ["O", 0.0415, 0.1248, 0.7471], ["O", 0.595, 0.8258, 0.4209], ["O", 0.2367, 0.8079, 0.6422], ["O", 0.4748, 0.5639, 0.9681], ["O", 0.797, 0.387, 0.9937], ["N", 0.6702, 0.0457, 0.4694], ["O", 0.441, 0.411, 0.3922], ["Si", 0.6078, 0.9544, 0.3738], ["Si", 0.2337, 0.6074, 0.1402], ["O", 0.9505, 0.9239, 0.2429], ["N", 0.8634, 0.1206, 0.3473], ["Si", 0.7176, 0.3687, 0.5033], ["O", 0.6588, 0.2554, 0.5512], ["Si", 0.1262, 0.2862, 0.4817], ["O", 0.5737, 0.4791, 0.7835], ["O", 0.2203, 0.9884, 0.7811], ["O", 0.7267, 0.3138, 0.7963], ["O", 0.7338, 0.6918, 0.6856], ["O", 0.447, 0.7501, 0.2707], ["O", 0.5206, 0.689, 0.7657], ["N", 0.8062, 0.5281, 0.8138], ["O", 0.4798, 0.3603, 0.0553], ["O", 0.803, 0.6128, 0.0378], ["Si", 0.98, 0.8875, 0.3724], ["Si", 0.3489, 0.9948, 0.3318], ["Si", 0.9013, 0.263, 0.3581], ["Si", 0.9782, 0.8246, 0.8864], ["O", 0.5492, 0.504, 0.2031], ["O", 0.1143, 0.3149, 0.1194], ["Si", 0.4953, 0.733, 0.3995], ["Si", 0.3444, 0.8581, 0.566], ["O", 0.6791, 0.9527, 0.2578], ["Si", 0.5522, 0.8684, 0.9573], ["O", 0.8905, 0.0883, 0.5758], ["Si", 0.1079, 0.5041, 0.9285], ["O", 0.2606, 0.311, 0.4614], ["O", 0.2547, 0.1015, 0.3315], ["O", 0.3511, 0.5648, 0.7671], ["Si", 0.0424, 0.5276, 0.5496], ["Si", 0.8542, 0.6375, 0.7277], ["O", 0.7737, 0.8146, 0.1199], ["Si", 0.7743, 0.2727, 0.9197], ["O", 0.1671, 0.5758, 0.595], ["N", 0.1164, 0.1427, 0.9346], ["O", 0.661, 0.4217, 0.3893], ["O", 0.8891, 0.1948, 0.9021], ["O", 0.0408, 0.7658, 0.3771], ["O", 0.011, 0.5568, 0.4167], ["O", 0.2783, 0.1925, 0.7502], ["Si", 0.8169, 0.0415, 0.4634], ["O", 0.6515, 0.7876, 0.8974], ["O", 0.9512, 0.966, 0.8889], ["O", 0.0554, 0.9387, 0.6407], ["Si", 0.1648, 0.2656, 0.0003], ["O", 0.3985, 0.7506, 0.496], ["Si", 0.226, 0.5334, 0.7148], ["Si", 0.5472, 0.4853, 0.342], ["O", 0.0594, 0.3869, 0.5537], ["O", 0.0681, 0.9837, 0.4137], ["O", 0.6305, 0.8822, 0.6919], ["Si", 0.3853, 0.81, 0.1627], ["O", 0.234, 0.3964, 0.7042], ["O", 0.9008, 0.3074, 0.2238], ["O", 0.7233, 0.4523, 0.6129], ["O", 0.1756, 0.5736, 0.0223], ["Si", 0.9835, 0.1006, 0.8839]]}, "structure_after_r2scan": {"lattice_angstrom": [[11.918, 0.279, 0.015], [0.279, 11.79, 0.091], [0.015, 0.091, 11.391]], "sites_fractional": [["O", 0.3334, 0.9296, 0.2018], ["O", 0.1631, 0.6222, 0.2652], ["O", 0.3296, 0.5182, 0.1359], ["O", 0.6914, 0.1936, 0.9819], ["Si", 0.5729, 0.1503, 0.5275], ["O", 0.4113, 0.3187, 0.8458], ["Si", 0.3397, 0.3097, 0.7276], ["O", 0.475, 0.2085, 0.4384], ["Si", 0.4559, 0.4926, 0.0852], ["N", 0.2897, 0.9449, 0.4574], ["O", 0.508, 0.0961, 0.6347], ["O", 0.9707, 0.778, 0.0186], ["Si", 0.6373, 0.7644, 0.7493], ["O", 0.106, 0.8118, 0.8335], ["Si", 0.7289, 0.9388, 0.1272], ["O", 0.6189, 0.0668, 0.8057], ["Si", 0.7055, 0.4476, 0.7487], ["Si", 0.8807, 0.7159, 0.1037], ["Si", 0.1815, 0.1187, 0.7992], ["Si", 0.1827, 0.0458, 0.4398], ["O", 0.3029, 0.2307, 0.0331], ["O", 0.8351, 0.3292, 0.4596], ["Si", 0.0187, 0.0725, 0.611], ["Si", 0.0286, 0.2543, 0.2119], ["O", 0.9442, 0.6675, 0.2218], ["Si", 0.6114, 0.0932, 0.9422], ["Si", 0.9106, 0.0527, 0.2185], ["O", 0.823, 0.0346, 0.114], ["Si", 0.0403, 0.6501, 0.3216], ["O", 0.1472, 0.5753, 0.8205], ["O", 0.4887, 0.145, 0.9801], ["Si", 0.422, 0.2642, 0.9779], ["O", 0.4801, 0.8106, 0.0573], ["O", 0.9812, 0.4813, 0.9375], ["O", 0.4795, 0.0081, 0.3413], ["O", 0.4179, 0.9223, 0.6558], ["Si", 0.5265, 0.9828, 0.7268], ["Si", 0.4822, 0.5735, 0.8163], ["N", 0.126, 0.1426, 0.5417], ["O", 0.9068, 0.7474, 0.805], ["O", 0.5498, 0.6048, 0.4088], ["O", 0.8635, 0.9126, 0.4536], ["Si", 0.8481, 0.5053, 0.952], ["Si", 0.1547, 0.8822, 0.7247], ["N", 0.6342, 0.9696, 0.0222], ["O", 0.9462, 0.5839, 0.6381], ["O", 0.0154, 0.1232, 0.1693], ["N", 0.0428, 0.269, 0.3597], ["O", 0.1765, 0.382, 0.9302], ["O", 0.4141, 0.3275, 0.6112], ["O", 0.4774, 0.9302, 0.8583], ["Si", 0.3905, 0.3161, 0.4702], ["O", 0.2818, 0.7362, 0.1113], ["O", 0.0392, 0.1287, 0.7466], ["O", 0.5915, 0.825, 0.418], ["O", 0.2379, 0.808, 0.6442], ["O", 0.471, 0.5666, 0.962], ["O", 0.7945, 0.3883, 0.9976], ["N", 0.6659, 0.0467, 0.4681], ["O", 0.426, 0.4245, 0.3908], ["Si", 0.6041, 0.955, 0.3735], ["Si", 0.2294, 0.6152, 0.1409], ["O", 0.9543, 0.9219, 0.2466], ["N", 0.8582, 0.12, 0.3447], ["Si", 0.7085, 0.3639, 0.5031], ["O", 0.6537, 0.2531, 0.558], ["Si", 0.1238, 0.2826, 0.4811], ["O", 0.575, 0.4733, 0.7839], ["O", 0.216, 0.9887, 0.7812], ["O", 0.7415, 0.3186, 0.7924], ["O", 0.741, 0.7032, 0.6758], ["O", 0.4388, 0.7459, 0.2741], ["O", 0.5279, 0.686, 0.753], ["N", 0.7982, 0.5364, 0.8141], ["O", 0.476, 0.3599, 0.0559], ["O", 0.8275, 0.6076, 0.0426], ["Si", 0.9806, 0.8891, 0.3819], ["Si", 0.3467, 0.9939, 0.3259], ["Si", 0.8954, 0.2599, 0.3572], ["Si", 0.9809, 0.8277, 0.8871], ["O", 0.5359, 0.5098, 0.1998], ["O", 0.1128, 0.3092, 0.1234], ["Si", 0.4968, 0.7321, 0.4023], ["Si", 0.3436, 0.8574, 0.5684], ["O", 0.6803, 0.9527, 0.2582], ["Si", 0.5572, 0.8688, 0.957], ["O", 0.8874, 0.0927, 0.5763], ["Si", 0.1114, 0.5053, 0.9356], ["O", 0.2554, 0.3058, 0.4542], ["O", 0.2481, 0.0994, 0.3241], ["O", 0.3595, 0.567, 0.7528], ["Si", 0.0457, 0.524, 0.556], ["Si", 0.855, 0.6433, 0.7299], ["O", 0.779, 0.8081, 0.125], ["Si", 0.7785, 0.2744, 0.9225], ["O", 0.1662, 0.5744, 0.5959], ["N", 0.1218, 0.1512, 0.933], ["O", 0.6453, 0.4091, 0.385], ["O", 0.8957, 0.1978, 0.9148], ["O", 0.0387, 0.7658, 0.3972], ["O", 0.0169, 0.553, 0.4191], ["O", 0.2757, 0.191, 0.7425], ["Si", 0.8115, 0.0438, 0.4652], ["O", 0.6502, 0.7825, 0.8922], ["O", 0.9598, 0.9711, 0.8927], ["O", 0.0518, 0.94, 0.6442], ["Si", 0.175, 0.2651, 0.0056], ["O", 0.405, 0.7487, 0.5051], ["Si", 0.2327, 0.5367, 0.7169], ["Si", 0.537, 0.4867, 0.3417], ["O", 0.0618, 0.3836, 0.5603], ["O", 0.0662, 0.9844, 0.4179], ["O", 0.6222, 0.8852, 0.6842], ["Si", 0.3852, 0.8074, 0.1581], ["O", 0.2369, 0.4003, 0.7119], ["O", 0.8962, 0.3048, 0.2188], ["O", 0.7173, 0.455, 0.6065], ["O", 0.1376, 0.5814, 0.0465], ["Si", 0.991, 0.1044, 0.8904]]}, "run_times": ["r²SCAN and HSE06 on the channel's crystal in our DFT code (8 atoms): 8 s on 16 vCPUs (Intel Xeon).", "melt, quench and vibrations of the glass with PET-MAD, 6 runs (119 atoms): 1,652 to 2,579 s each on 4 vCPUs (AMD EPYC).", "r²SCAN relaxation of the glass in our DFT code, 6 runs (119 atoms): 101 to 241 s each on 16 vCPUs (AMD EPYC, Intel Xeon).", "levels of the glass in our DFT code, once with HSE06 and twice with dielectric-dependent PBE0, 6 runs (119 atoms): 208 to 285 s each on 16 vCPUs (AMD EPYC).", "melt and quench of the insulator on the channel with PET-MAD, 10 runs (290 atoms): 1,496 to 2,733 s each on 16 vCPUs (AMD EPYC).", "r²SCAN relaxation of the stack in our DFT code, 10 runs (386 atoms): 144 to 553 s each on 16 vCPUs (AMD EPYC, Intel Xeon)."]}